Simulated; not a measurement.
{"formula": "MgNi4O8", "space_group": "R-3m", "property": "surface energy and band edges", "of": {"face": "(0 0 0 1)", "termination": "half a plane of Mg, with 4 O at 1.45 Å beneath it as cut"}, "method": {"name": "r²SCAN+U (U = 2.4 eV on Ni) on a slab, with HSE06 for the band edges that are marked so", "program": "dft"}, "notes": ["The cut leaves half of one plane on each side, and a face that ends in a whole plane can have very different values.", "The cut breaks 10.9 Mg–O (2.08 Å) bonds per nm², for the two new faces together.", "With a U, the d or f electrons at a face may have several states, and no other was sought.", "The slab is bare and stoichiometric. A learned potential (PET-OMat) chose its cut and starting positions, from which r²SCAN+U relaxed it, with its middle held.", "The remaining notes are on the crystal's structure and ground state.", "In our tests on oxides of divalent Mn or Ni, the gap in r²SCAN with a U was mostly too narrow, by up to 1.8 eV.", "r²SCAN+U can choose the wrong magnetic order, or give one to a crystal that really has none."], "caution": "Some of these results are doubtful; see the notes after them.", "structure": {"cell": {"a": 5.65, "c": 14.648}, "sites": [["Mg", "3a", 0, 0, 0], ["Ni", "3b", 0, 0, 0.5], ["Ni", "9d", 0.5, 0, 0.5], ["O", "6c", 0, 0, 0.2312], ["O", "18h", 0.154, 0.846, 0.098]], "relaxed_in": "r²SCAN+U (U = 2.4 eV on Ni)", "starting_structure": "a calculated one from the Materials Project", "slab": {"atoms": 130, "thickness_A": 24.4, "surface_cell": {"a": 5.65, "b": 9.79, "gamma": 90.0}}}, "values": {"surface_energy_J_per_m2": null, "ionisation_energy_eV": null, "electron_affinity_eV": null}, "ground_state": {"method": "r²SCAN+U", "program": "dft", "energy_above_hull_meV_per_atom": 55, "magnetic_order": "antiferromagnetic"}, "notes_on_the_results": {"notes": ["The slab, or the cell that it's set against, may not have kept the crystal's state of spins and orbitals, since the slab has under a quarter of that cell's gap. So its figures are unreliable, and none is given as a value."], "on_the_method": {"known_error": "None applies, since it gives no value."}}, "run_times": {"this_property": ["The learned potential PET-OMat, first guess at the structure, which DFT may not use (26 atoms): 9 s on 4 vCPUs (Intel Xeon).", "The learned potential PET-OMat, screening and relaxations of candidate slabs, 5 runs: from 68 s (at most 96 atoms, 1 face) to 4.8 min (at most 200 atoms, 6 faces) on 16 vCPUs, summing to 12 min.", "r²SCAN+U single point, 3 runs (spin-polarised): from 35 s (26 atoms, 5×5×5 k-mesh) to 12 min (78 atoms, 100 k-points, cell with vacuum) on 16 vCPUs, summing to 18 min.", "r²SCAN+U single point (26 atoms, 800 k-points, spin-polarised): 6 s on one H100 GPU.", "r²SCAN+U single point, 2 runs (26 atoms, spin-polarised): 61 s (105 k-points) and 66 s (120 k-points) on 4 vCPUs (Intel Xeon).", "r²SCAN+U relaxation in a fixed cell, 7 runs (spin-polarised, cell with vacuum): from 1.9 min (52 atoms, 49 k-points, 3 steps) to 8.1 min (130 atoms, 12 k-points, 6 steps) on 16 vCPUs (AMD EPYC), summing to 32 min.", "r²SCAN+U single point, 13 runs (spin-polarised): from 47 s (52 atoms, 16 k-points, cell with vacuum) to 26 min (130 atoms, 60 k-points, cell with vacuum) on 16 vCPUs (AMD EPYC), summing to 75 min.", "HSE06 single point with band energies (26 atoms, 24 k-points, bands at 3 k-points, spin-polarised): 65 s on 16 vCPUs (AMD EPYC).", "r²SCAN+U single point with band energies, 2 runs (26 atoms, bands at 1 k-point, spin-polarised): 14 s (24 k-points) and 61 s (72 k-points) on 4 vCPUs (AMD EPYC).", "HSE06 single point, 3 runs (spin-polarised, cell with vacuum): from 8.0 min (78 atoms, 6 k-points) to 9.9 min (52 atoms, 16 k-points) on 16 vCPUs (AMD EPYC), summing to 26 min.", "r²SCAN+U single point with band energies, 2 runs (130 atoms, 15 k-points, spin-polarised, cell with vacuum): 7.7 min (bands at 18 k-points) and 11 min (bands at 22 k-points) on 16 vCPUs (AMD EPYC).", "Together these used 49 vCPU-hours and 6 s of an H100.", "These runs were for 4 cuts of its faces together."]}}